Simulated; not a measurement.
{"formula": "Bi3AlSb2O11", "space_group": "Pc", "property": "Mössbauer parameters", "of": {"nucleus": "121Sb"}, "method": {"name": "r²SCAN", "program": "dft", "known_error": "In our tests its isomer shifts missed 16 measured ones by 0.5 mm/s on average, and its quadrupole couplings missed 83 measured ones of various elements, three of them Sb's, by 10% in the median."}, "notes": ["The parameters are for atoms at rest. Velocities are for the γ ray of 37.13 keV. The coupling is eQVzz, for the ground level's tabulated quadrupole moment Q of −543 mb (Stone, IAEA, INDC(NDS)-0833, 2021). A site's number counts its element's sites in the structure's order.", "The isomer shift is against InSb, from the density at the nucleus by a straight line that is fitted to the measured shifts of 16 sites. In our tests that line put InSb itself at +0.47 mm/s, and not at zero. How well it ranks similar crystals hasn't been tested.", "Spin–orbit coupling is left out, which can move the gradients at and beside Bi and Sb. In our tests it moved some heavy elements' by next to nothing, and Bi's in Bi₂Se₃ by over half.", "Where the asymmetry is near 1, the signs and Vzz's axis say little.", "The remaining notes are on the crystal's structure and ground state.", "With spin–orbit coupling a gap in r²SCAN is usually too narrow, so it needn't be nearer the real one than the gap without."], "caution": "Some of these results are doubtful; see the notes after them.", "structure": {"cell": {"a": 9.433, "b": 9.49, "c": 13.389, "beta": 134.95}, "sites": [["Bi", "2a", 0, -0.0121, 0], ["Bi", "2a", 0.029, 0.3617, 0.1106], ["Bi", "2a", 0.2232, 0.0876, 0.3558], ["Bi", "2a", 0.4763, 0.486, 0.9782], ["Bi", "2a", 0.6971, 0.1396, 0.1065], ["Bi", "2a", 0.9997, 0.397, 0.3561], ["Al", "2a", 0.1549, 0.2556, 0.7386], ["Al", "2a", 0.3287, 0.2491, 0.07], ["Sb", "2a", 0.4868, 0.409, 0.7302], ["Sb", "2a", 0.4869, 0.0914, 0.7299], ["Sb", "2a", 0.6446, 0.2518, 0.3855], ["Sb", "2a", 0.8476, 0.2464, 0.7378], ["O", "2a", 0.0489, 0.2463, 0.9474], ["O", "2a", 0.2008, 0.348, 0.3356], ["O", "2a", 0.2722, 0.0981, 0.7267], ["O", "2a", 0.2848, 0.4082, 0.7385], ["O", "2a", 0.3237, 0.0414, 0.0714], ["O", "2a", 0.3369, 0.4588, 0.0711], ["O", "2a", 0.3506, 0.2505, 0.5922], ["O", "2a", 0.3475, 0.2574, 0.2227], ["O", "2a", 0.3626, 0.2587, 0.9457], ["O", "2a", 0.6277, 0.2493, 0.5246], ["O", "2a", 0.6171, 0.244, 0.2223], ["O", "2a", 0.6298, 0.2495, 0.8686], ["O", "2a", 0.6492, 0.0394, 0.3903], ["O", "2a", 0.6544, 0.4616, 0.3918], ["O", "2a", 0.6992, 0.407, 0.7284], ["O", "2a", 0.704, 0.0875, 0.7334], ["O", "2a", 0.7866, 0.3557, 0.1289], ["O", "2a", 0.9395, 0.2414, 0.5275], ["O", "2a", 0.9887, 0.1412, 0.1309], ["O", "2a", 0.984, 0.1525, 0.3352], ["O", "2a", 1.0029, 0.3877, 0.7416], ["O", "2a", 1.0153, 0.1124, 0.7441]], "relaxed_in": "r²SCAN", "starting_structure": "a calculated one from the Materials Project"}, "values": {"sites": {"Sb1": {"isomer_shift_mm_per_s": 8.1, "quadrupole_coupling_mm_per_s": -1.82, "Vzz_1e21_V_per_m2": 4.15, "asymmetry": 0.64, "Vzz_axis": "at 79° to its shortest bond (to O)"}, "Sb2": {"isomer_shift_mm_per_s": 8.1, "quadrupole_coupling_mm_per_s": -2.27, "Vzz_1e21_V_per_m2": 5.18, "asymmetry": 0.76, "Vzz_axis": "towards a neighbouring O"}, "Sb3": {"isomer_shift_mm_per_s": 8.04, "quadrupole_coupling_mm_per_s": 3.02, "Vzz_1e21_V_per_m2": 6.89, "asymmetry": 0.97}, "Sb4": {"isomer_shift_mm_per_s": 8.03, "quadrupole_coupling_mm_per_s": 1.7, "Vzz_1e21_V_per_m2": -3.89, "asymmetry": 0.63, "Vzz_axis": "towards a neighbouring O"}}, "mean_isomer_shift_mm_per_s": 8.07}, "ground_state": {"method": "r²SCAN", "program": "dft", "energy_above_hull_meV_per_atom": 5, "magnetic_order": "none"}, "notes_on_the_results": {"notes": ["At Sb3 the asymmetry is so near 1 that the quadrupole coupling and Vzz have no sign.", "By Löwdin's projections, Sb1's valence shell holds 0.99 s and 1.78 p electrons, of which the p orbital along the axis of Vzz holds 0.60 electrons, and the two across it 0.59 each on average; Sb2's valence shell holds 0.99 s and 1.78 p electrons, of which the p orbital along the axis of Vzz holds 0.60 electrons, and the two across it 0.59 each on average; Sb3's valence shell holds 0.99 s and 1.77 p electrons, of which the p orbital along the axis of Vzz holds 0.59 electrons, and the two across it 0.59 each on average. These counts move charge from anions to cations, so they compare only between sites with like neighbours, and to about 0.03 electron. In our tests an imbalance of under 0.2 electron followed the gradient poorly. In a few test crystals an s electron was worth about −19 mm/s of shift, and a p electron +1.", "The remaining notes are on the crystal's structure and ground state.", "The ground state's band edges weren't searched for again with spin–orbit coupling, so its gap with that may be too wide.", "Without spin–orbit coupling, a wide gap in r²SCAN of an oxide of Bi is typically within about 10% of the measured edge of absorption."]}, "run_times": {"this_property": ["r²SCAN single point with electric field gradients (68 atoms, 54 k-points): 1.7 min on 16 vCPUs (Intel Xeon).", "r²SCAN single point (68 atoms, 54 k-points): 3.5 min on 16 vCPUs (Intel Xeon).", "Together these used 83 vCPU-minutes."]}}